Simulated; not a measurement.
{"fragment": "SiH3N(C(CH3)(NCH3))(CH3)", "formula": "SiC4H12N2", "face": "MnP-type RhSi(011)", "about": "Part of a network of reactions for the thermal atomic layer deposition of RhSi on itself. The slab was cut from the crystal at rev-vdW-DF2's lattice (a = 5.570, b = 3.107, c = 6.393 Å), and is 7.0 Å thick, with its lowest 50% of atoms held and Si outermost. In rev-vdW-DF2 it had the lowest surface energy of 38 endings of 9 low-index faces that aren't polar, each in its smallest cell, at chemical potentials midway between those of the film's equilibria with its two neighbouring solids. In rev-vdW-DF2's tests of this slab with Cl, CO and an adatom, a finer k-mesh than the energies' moved an energy of adsorption by up to 0.02 eV (1.2%), and more held layers by 0.05 eV (3.8%), where the percentages are of those energies' mean size. The film is taken to be this form of the crystal, though it may grow in another, or be amorphous.", "method": "Plane-wave PAW DFT. rev-vdW-DF2 made the structures and vibrations, from starts that learned potentials proposed, and r²SCAN+rVV10, optB88-vdW and RPBE are single points on those structures. optB88-vdW is close kin to rev-vdW-DF2, so their agreement shows little, and RPBE has no dispersion, so it binds large fragments too weakly. A star marks what is adsorbed. Each fragment is alone in its cell on a clean face, where a film that grows is crowded and rough. Energies are electronic, with no zero-point energy unless they say so. The slab is Rh48Si48, with its lowest 48 atoms held, in a cell of 1.58 nm² by 25 Å, with a dipole correction. Its k-mesh is 2×2 shifted for structures and 2×2 shifted for energies, which are extrapolated from a Gaussian smearing of 0.2 eV. Each energy had a search for lower electronic states. rev-vdW-DF2's also tested for a magnet, and the other methods have spin only where it found one. Free molecules and solids were relaxed in rev-vdW-DF2 too, in cells and meshes of their own, and each method has one cutoff for them and the slab. Atoms count as bonded within 1.22 times the sum of their covalent radii plus 0.1 Å, and hollows of different stacking aren't told apart. Wavenumbers are with the slab held still, so by the reduced mass the stretch of a bond to one of its atoms is too low, by up to about half where that atom is much the lighter.", "search": "The learned potential PET-MAD relaxed 112 starts, which were made by bringing the free molecule down onto the face, and as that could put its centre on the slab, 48 more that were docked. It then tried 96 changes to the lowest. Another learned potential relaxed 144 more starts. DFT relaxed 5 of the proposed structures.", "known_errors": ["Against 9 binding energies of H, O and small molecules on Ru, Rh and Ir, derived from measurements, the mean absolute error was 0.33 eV (29% of the mean size) in rev-vdW-DF2, 0.49 (43%) in r²SCAN+rVV10, 0.33 (29%) in optB88-vdW and 0.29 (25%) in RPBE. In rev-vdW-DF2, all of them were too strong. RPBE's error is mostly that of NH₃ and two alkanes, which it binds too weakly or not at all. In rev-vdW-DF2, 7 differences between them of over 0.2 eV (0.61 on average) were 25% off, and 100% had the right sign. So rev-vdW-DF2 missed our pass mark (0.2 eV and 25%, with differences under 50% off and 85% right in sign). Trends between faces are barely tested. No measured case had a halogen, a precursor or a large ligand, or was on Mo or a compound.", "A random 75 early fragments were searched again, about three times as hard and from another seed. In rev-vdW-DF2 that found a state over 0.1 eV lower (3% of a mean formation energy) in 6 of them, by at most 0.8 eV. The larger ones among them had had about 50 to 65 starts on PET-MAD, where later ones have 112."], "first_starts_that_became_something_else_on_PET-MAD": {"[CH3][N]1[SiH3]2[N]([CH3])[C]12[CH3]*": 33, "SiH2N(C(CH3)(NCH3))(CH3)* + H*": 16, "[CH3][N]1[SiH]2[N]([CH3])[C]12[CH3]* + 2 H*": 13, "[CH3][N]1[SiH2]2[N]([CH3])[C]12[CH3]* + H*": 6, "others": 4}, "adsorption_energy_eV": {"reaction": "SiH3N(C(CH3)(NCH3))(CH3)(g) → SiH3N(C(CH3)(NCH3))(CH3)*", "rev-vdW-DF2": -1.67, "r²SCAN+rVV10": -1.87, "optB88-vdW": -1.73, "RPBE": -0.13, "range": "1.74 eV, 129% of their mean size (0.20 eV without RPBE)", "signs": "agree"}, "formation_energy_eV": {"reaction": "4 CH4(g) + 2 NH3(g) + SiH4(g) → SiH3N(C(CH3)(NCH3))(CH3)* + 7 H2(g)", "rev-vdW-DF2": 2.6, "r²SCAN+rVV10": 3.0, "optB88-vdW": 2.44, "RPBE": 5.14, "range": "2.70 eV, 82% of their mean size (0.56 eV without RPBE)", "signs": "agree"}, "desorption": {"about": "Whole, by detailed balance with an ideal gas, assuming that every collision sticks with no barrier, on 15 sites a nm². It may react sooner. The adsorbate's atoms vibrate harmonically on a rigid slab, with imaginary modes and those under 50 cm⁻¹ raised to that, which understates the entropy of what is loosely bound.", "°C": [200, 300, 400], "rev-vdW-DF2_zero_point_change_on_adsorbing_eV": 0.03, "free_energy_of_adsorption_at_10_Pa_eV": {"rev-vdW-DF2": [-0.18, 0.12, 0.42], "r²SCAN+rVV10": [-0.38, -0.08, 0.21], "optB88-vdW": [-0.25, 0.05, 0.35]}, "log10_rate_constant_per_s": {"rev-vdW-DF2": [1.9, 4.9, 6.9], "r²SCAN+rVV10": [-0.2, 3.1, 5.4], "optB88-vdW": [1.2, 4.3, 6.4], "range": [2.1, 1.8, 1.5]}, "unbound_at_this_structure_or_too_weakly_bound_for_a_rate_in": ["RPBE"]}, "in_rev-vdW-DF2": {"bonded": "N to 1 Si; H to 1 Rh", "bonds_to_the_slab_Å": {"N5–Si(s)": [1.92], "H19–Rh(s)": [1.96]}, "own_bonds_Å": {"C1–N5": 1.47, "N5–C6": 1.33, "C6–C7": 1.5, "C6–N11": 1.35, "N11–C12": 1.47, "N11–Si16": 1.8, "Si16–H17": 1.49, "Si16–H18": 1.49, "Si16–H19": 1.52}, "bader_charge_e": -0.09, "bader_charges_e": {"C1": 0.3, "N5": -1.35, "C6": 1.01, "C7": 0.01, "N11": -1.43, "C12": 0.31, "Si16": 2.67}, "work_function_eV": {"clean": 4.84, "with_it": 3.66}, "d_band_centre_of_the_bonded_atoms_when_clean_eV": -2.08, "largest_move_of_a_slab_atom_Å": 0.17, "wavenumbers_cm-1": "39 56 63 83 101 111 127 150 188 222 236 261 300 338 354 362 461 507 531 579 668 687 820 837 878 914 965 985 1025 1087 1092 1109 1131 1162 1338 1365 1379 1402 1414 1422 1427 1436 1446 1458 1506 1859 2139 2184 2907 2924 2925 2966 2990 2992 3006 3044 3083", "poses_and_their_eV_above_it_on_the_structures_mesh": [["N to 1 Si; H to 1 Rh", 0.0], ["N to 1 Si", 0.01]], "structure_Å": "C1 0.00 0.00 2.59; H2 0.74 0.67 2.12; H3 0.05 0.14 3.68; H4 0.27 -1.03 2.33; N5 -1.33 0.38 2.08; C6 -2.42 -0.07 2.72; C7 -2.42 -1.32 3.54; H8 -2.85 -1.16 4.54; H9 -1.42 -1.75 3.63; H10 -3.06 -2.07 3.03; N11 -3.56 0.63 2.57; C12 -4.85 -0.01 2.89; H13 -4.95 -0.21 3.97; H14 -4.95 -0.96 2.33; H15 -5.66 0.65 2.57; Si16 -3.46 2.42 2.51; H17 -2.44 2.78 3.54; H18 -4.82 2.86 2.93; H19 -2.99 3.02 1.19; Si(s) -1.34 0.54 0.17; Rh(s) -3.72 3.81 -0.45"}, "doubts": ["Some of these results are doubtful; see the notes after them."], "notes_on_the_results": {"doubts": ["In DFT 3 of its 5 starts didn't stay whole, and the lowest of those became SiH2N(C(CH3)(NCH3))(CH3)* + H*, so this minimum may be a high and short-lived one, whose energy is no guide to how strongly the face binds it."]}, "run_times": ["a search for a fragment's poses with the learned potential PET-MAD (115 atoms): 1,724 s on 16 vCPUs (Intel Xeon).", "relaxations with a learned potential, and not DFT (115 atoms): 39 s on one shared H100.", "rev-vdW-DF2 relaxation of a slab, 7 runs (96 to 115 atoms): 34 to 390 s each on 16 vCPUs (AMD EPYC, AMD EPYC 9755).", "rev-vdW-DF2 single point on a slab, with a search for lower electronic states, 3 runs (96 to 115 atoms): 30 to 285 s each on 16 vCPUs (AMD EPYC).", "r²SCAN+rVV10 single point on a slab, with a search for lower electronic states, 2 runs (96 to 115 atoms): 138 to 153 s each on 16 vCPUs (AMD EPYC).", "optB88-vdW single point on a slab, with a search for lower electronic states, 2 runs (96 to 115 atoms): 26 to 102 s each on 16 vCPUs (AMD EPYC, Intel Xeon).", "RPBE single point on a slab, with a search for lower electronic states, 2 runs (96 to 115 atoms): 19 to 157 s each on 16 vCPUs (AMD EPYC, Intel Xeon).", "rev-vdW-DF2 force constants of an adsorbate by finite differences in the DFT code, 4 runs (115 atoms): 521 to 913 s each on 16 vCPUs (AMD EPYC, Intel Xeon)."]}